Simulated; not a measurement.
{"material": "amorphous Si₅₆Al₃₇Zr₇ oxynitride with 6% N", "family": "silicate glasses and oxynitrides", "design": {"base": "Si", "second": "Al", "second_percent": 37, "third": "Zr", "third_percent": 7, "fourth": null, "fourth_percent": 0, "nitrogen": 6}, "nominal_atomic_percent": {"Al": 13.4, "N": 3.83, "O": 59.97, "Si": 20.27, "Zr": 2.53}, "method": "One cell of this glass, which learned potentials quenched from the melt and DFT then relaxed. One cell's values scatter about the glass's. Springs kept the hot anions from pairing. So fast a quench leaves more disorder than a real glass has, and the composition may really crystallise or unmix. VASP then calculated the cells in r²SCAN+rVV10 at one k-point, without spin. A learned potential proposes how the ions follow a strain or a field, and directions in which it slides are pinned. That can leave one cell's modulus a fifth too high. The moduli are Voigt's averages, an upper bound. Neighbours are counted within 1.32 times the cation's usual distance to its three nearest anions, and their means are over the cations. The mean bond length averages each kind of bond's median. The formation energy is from the elements' crystals and molecules, with no correction. The electrons' responses are plain r²SCAN's. The spectrum is of independent electrons on a finer mesh, with the empty bands raised by HSE06's shift. Tauc's line is fitted where α is 30,000 to 200,000 per cm, and no gap is given where it ends well below the cells' lowest transitions. The index is at 633 nm, from ε∞ in a finite field, with that spectrum's dispersion.", "check_against_measurements": {"summary": "Against measurements on dense films and bulk glasses of oxides and oxynitrides, this method's mean error, and its root-mean-square error in a change, were: density 1% low and 5% (45 cases); Young's modulus 18% low and 21% (29 cases); index 1% high and 3% (34 cases); dielectric constant κ 3% low and 37% (76 cases); Tauc gap 13% low and 23% (31 cases, and 1 with no value). Over amorphous materials of all sorts, they were 1% high and 2% for 50 bond lengths, and 1% high and 13% for 53 coordination numbers. No formation energy or thermal conductivity was compared.", "properties": {"density": {"bar": "met", "least_change_taken_as_resolved": "12%"}, "Young's modulus": {"bar": "missed, with an error in a change of 21% (23% among films), against a bar of 11% and 64% for predicting no change", "least_change_taken_as_resolved": "26%"}, "refractive index": {"bar": "missed, with an error in a change of 4.1% among films, against a bar of 3.5% and 19% for predicting no change", "least_change_taken_as_resolved": "7%"}, "dielectric constant κ": {"bar": "missed, with an error in a change of 37% (45% among films), against a bar of 15% and 90% for predicting no change", "least_change_taken_as_resolved": "45%"}, "Tauc gap": {"bar": "missed, with an error in a change of 23%, against a bar of 9% and 39% for predicting no change", "least_change_taken_as_resolved": "26%"}, "mean bond length": {"bar": "missed, with an error in a change of 2.7% among films, against a bar of 2% and 22% for predicting no change", "least_change_taken_as_resolved": "4%"}, "mean coordination number": {"bar": "missed, with an error in a change of 13% (15% among films), against a bar of 10% and 69% for predicting no change", "least_change_taken_as_resolved": "17%"}}}, "atoms_in_the_cell": {"Al": 14, "N": 4, "O": 61, "Si": 21, "Zr": 2}, "density_g_per_cm3": 2.815, "youngs_modulus_gpa": 101.107, "mean_coordination": 4.27, "mean_bond_length_angstrom": 1.75, "formation_energy_ev_per_atom": -2.907, "static_dielectric_constant": 6.38, "refractive_index": 1.622, "tauc_gap_ev": 5.586, "bulk_modulus_gpa": 69.53, "shear_modulus_gpa": 40.197, "electronic_dielectric_constant": 2.59, "hse06_gap_between_levels_at_gamma_ev": 4.836, "failures": [], "structure_from_the_learned_potential": {"cubic_cell_side_angstrom": 10.897, "positions_angstrom": {"Al": [[8.947, 2.375, 8.857], [8.849, 8.596, 6.064], [2.783, 4.63, 10.439], [1.541, 3.953, 1.966], [7.071, 2.361, 6.728], [3.507, 9.816, 5.637], [5.612, 7.657, 7.019], [0.27, 0.858, 4.61], [1.593, 9.432, 0.519], [4.495, 8.929, 1.921], [9.692, 0.114, 10.384], [1.667, 7.435, 9.346], [0.305, 6.142, 7.108], [7.528, 5.107, 6.125]], "N": [[5.773, 9.879, 0.963], [7.869, 9.638, 2.767], [8.645, 9.671, 0.061], [1.35, 0.745, 3.031]], "O": [[10.347, 8.708, 2.1], [5.159, 9.313, 6.318], [10.787, 2.61, 4.9], [4.154, 7.296, 1.491], [8.585, 5.917, 2.584], [1.57, 7.551, 7.561], [8.702, 1.641, 10.601], [6.933, 1.422, 1.677], [3.448, 0.117, 4.405], [0.577, 9.894, 8.474], [7.122, 2.153, 8.525], [1.137, 4.728, 0.081], [4.21, 0.996, 1.981], [5.48, 1.193, 10.438], [4.626, 1.702, 8.034], [2.975, 10.104, 7.256], [6.279, 3.818, 6.258], [9.746, 1.333, 1.944], [3.855, 4.476, 5.547], [3.978, 6.874, 6.704], [0.729, 7.95, 10.825], [0.483, 0.491, 6.318], [6.096, 6.156, 6.021], [7.472, 7.939, 7.184], [9.701, 5.559, 0.334], [2.579, 8.435, 5.138], [0.444, 10.873, 0.426], [2.394, 2.605, 6.936], [3.041, 6.251, 9.587], [9.963, 10.661, 4.091], [3.069, 3.339, 9.421], [8.871, 2.618, 6.904], [10.894, 4.419, 6.644], [8.884, 7.338, 9.475], [2.339, 0.908, 9.087], [5.933, 5.514, 2.183], [6.48, 0.972, 5.924], [7.385, 7.622, 1.155], [5.152, 5.493, 10.627], [5.428, 7.455, 8.768], [1.585, 6.0, 5.757], [6.833, 7.382, 3.804], [10.865, 4.572, 2.496], [9.222, 9.972, 7.023], [5.175, 9.251, 3.53], [9.758, 7.174, 6.953], [6.379, 10.612, 8.174], [9.419, 8.185, 4.503], [2.53, 9.205, 9.82], [8.471, 3.563, 1.557], [1.174, 2.472, 1.06], [4.87, 4.932, 8.116], [0.365, 5.979, 8.954], [8.733, 4.437, 5.097], [3.309, 4.758, 1.273], [8.058, 5.402, 7.763], [2.848, 9.751, 1.834], [9.958, 3.685, 9.38], [2.197, 3.626, 3.553], [7.311, 9.56, 5.345], [9.911, 0.849, 8.717]], "Si": [[4.616, 5.783, 1.261], [9.506, 9.325, 3.358], [5.864, 1.118, 8.889], [8.485, 6.922, 8.02], [0.474, 1.188, 1.66], [7.38, 9.371, 1.143], [10.706, 4.894, 10.059], [9.82, 3.503, 5.841], [10.506, 10.769, 7.483], [4.997, 4.974, 6.493], [2.175, 10.278, 8.59], [6.734, 9.029, 3.858], [2.976, 0.294, 2.888], [3.065, 2.177, 8.328], [7.134, 6.576, 2.447], [6.399, 10.395, 6.526], [2.51, 7.276, 6.211], [4.692, 6.129, 9.202], [9.466, 4.805, 1.834], [5.568, 0.668, 1.092], [8.403, 1.987, 1.281]], "Zr": [[1.945, 3.887, 5.419], [9.592, 7.823, 0.387]]}}, "structure_relaxed_by_dft": {"cubic_cell_side_angstrom": 10.877, "positions_angstrom": {"Al": [[8.935, 2.366, 8.85], [8.86, 8.562, 6.023], [2.789, 4.626, 10.417], [1.555, 3.977, 1.964], [7.078, 2.35, 6.71], [3.494, 9.828, 5.617], [5.583, 7.643, 6.983], [0.256, 0.882, 4.623], [1.118, 9.341, 1.174], [4.45, 8.922, 1.905], [9.689, 0.116, 10.358], [1.75, 7.534, 9.356], [0.331, 6.141, 7.122], [7.506, 5.098, 6.072]], "N": [[5.757, 9.853, 0.946], [7.91, 9.572, 2.719], [8.655, 9.619, 0.052], [1.304, 0.715, 3.03]], "O": [[10.545, 8.842, 2.133], [5.156, 9.301, 6.282], [10.773, 2.622, 4.895], [4.173, 7.268, 1.521], [8.606, 5.956, 2.567], [1.548, 7.527, 7.537], [8.684, 1.626, 10.606], [6.893, 1.421, 1.687], [3.457, 0.17, 4.404], [0.603, 9.885, 8.511], [7.121, 2.144, 8.508], [1.15, 4.744, 0.1], [4.163, 0.962, 1.941], [5.48, 1.192, 10.41], [4.625, 1.708, 8.003], [2.933, 10.183, 7.185], [6.279, 3.796, 6.229], [9.701, 1.421, 2.015], [3.846, 4.451, 5.541], [3.956, 6.885, 6.693], [0.707, 8.014, 10.851], [0.48, 0.493, 6.313], [6.069, 6.136, 5.984], [7.456, 7.908, 7.118], [9.675, 5.54, 0.315], [2.567, 8.445, 5.103], [0.369, 0.018, 0.494], [2.357, 2.6, 6.958], [3.046, 6.227, 9.566], [9.887, 10.703, 4.12], [3.076, 3.319, 9.425], [8.865, 2.628, 6.897], [0.003, 4.424, 6.659], [8.843, 7.308, 9.415], [2.385, 0.87, 9.124], [5.952, 5.47, 2.184], [6.499, 0.967, 5.89], [7.35, 7.588, 1.113], [5.161, 5.478, 10.613], [5.473, 7.42, 8.735], [1.581, 5.99, 5.723], [6.84, 7.369, 3.787], [10.848, 4.585, 2.487], [9.248, 9.902, 7.023], [5.189, 9.257, 3.497], [9.733, 7.132, 6.909], [6.388, 10.589, 8.141], [9.479, 8.179, 4.462], [2.695, 9.04, 9.621], [8.409, 3.597, 1.543], [1.172, 2.501, 1.068], [4.879, 4.912, 8.101], [0.353, 5.997, 8.961], [8.735, 4.441, 5.066], [3.315, 4.738, 1.281], [8.022, 5.364, 7.725], [2.766, 9.681, 1.952], [9.967, 3.654, 9.381], [2.193, 3.607, 3.548], [7.327, 9.539, 5.312], [9.877, 0.838, 8.697]], "Si": [[4.626, 5.755, 1.269], [9.531, 9.359, 3.36], [5.852, 1.113, 8.86], [8.451, 6.884, 7.951], [0.436, 1.252, 1.683], [7.356, 9.336, 1.103], [10.711, 4.881, 10.037], [9.815, 3.517, 5.842], [10.518, 10.727, 7.491], [4.996, 4.937, 6.479], [2.239, 10.213, 8.604], [6.741, 9.014, 3.831], [2.948, 0.302, 2.897], [3.055, 2.148, 8.338], [7.128, 6.564, 2.427], [6.405, 10.372, 6.492], [2.49, 7.281, 6.183], [4.697, 6.119, 9.184], [9.446, 4.806, 1.825], [5.539, 0.658, 1.076], [8.359, 2.008, 1.296]], "Zr": [[1.943, 3.878, 5.424], [9.542, 7.77, 0.284]]}}, "run_times": ["melt and quench on the learned potential PET-MAD-S 1.6, 6 runs (97 to 102 atoms): 5,489 to 7,896 s each on 4 vCPUs (AMD EPYC).", "r²SCAN+rVV10 relaxation in VASP, 6 runs (97 to 102 atoms): 290 to 812 s each on 16 vCPUs (AMD EPYC, Intel Xeon).", "r²SCAN response to a field in VASP, 4 runs (97 to 102 atoms): 696 to 1,567 s each on 16 vCPUs (AMD EPYC, Intel Xeon).", "r²SCAN+rVV10 force constants in VASP, 4 runs (97 to 102 atoms): 381 to 509 s each on 16 vCPUs (AMD EPYC, Intel Xeon).", "r²SCAN+rVV10 elastic constants in VASP, 6 runs (97 to 102 atoms): 522 to 974 s each on 16 vCPUs (AMD EPYC, Intel Xeon).", "HSE06 levels in VASP, 4 runs (97 to 102 atoms): 92 to 144 s each on 16 vCPUs (AMD EPYC, Intel Xeon).", "r²SCAN optical spectrum in VASP, 4 runs (97 to 102 atoms): 427 to 615 s each on 16 vCPUs (AMD EPYC, Intel Xeon).", "r²SCAN response to a field in VASP (again, by damped steps, as the Born charges had missed their sum rule) (102 atoms): 1,159 s on 16 vCPUs (Intel Xeon)."]}